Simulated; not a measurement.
{"formula": "Sr2NiPt4Si3", "space_group": "P-4m2", "property": "plasma frequency and Fermi velocity", "method": {"name": "r²SCAN", "program": "The DFT code and BoltzTraP2 26.3.1", "known_error": "In our tests on 28 metals, its plasma frequencies missed the measured ones by 13% in the median and were mostly too high, most of all in the magnets Fe and FeSn, at 1.7 and 2.6 times the measured."}, "notes": ["BoltzTraP2 interpolated the bands from 4720 irreducible k-points. The sums over the Fermi surface are at 300 K, without spin–orbit coupling, averaged over magnetic domains. The plasma frequency is Drude's, unscreened. All electrons are taken to have one mean free path λ, which isn't calculated. Correlations that make electrons heavier are left out.", "These are the figures of the magnetic order that is given, and can change much with that order.", "The remaining notes are on the crystal's structure and ground state.", "r²SCAN can give a metal moments that are too large, or that the real one lacks, and can choose the wrong order."], "caution": "The crystal's structure or ground state is in some doubt; see the notes after the results.", "structure": {"cell": {"a": 4.293, "c": 9.868}, "sites": [["Sr", "2g", 0, 0.5, 0.2428], ["Ni", "1a", 0, 0, 0], ["Pt", "1c", 0.5, 0.5, 0.5], ["Pt", "1d", 0, 0, 0.5], ["Pt", "2g", 0, 0.5, 0.8712], ["Si", "1b", 0.5, 0.5, 0], ["Si", "2g", 0, 0.5, 0.6261]], "relaxed_in": "r²SCAN", "starting_structure": "a calculated one from the Alexandria database"}, "values": {"plasma_frequency_eV": 3.45, "rms_fermi_velocity_1e5_m_per_s": 4.0, "resistivity_times_mean_free_path_1e-16_ohm_m2": 18.0, "lowest_plasma_frequency_eV": 1.83, "highest_plasma_frequency_eV": 4.02, "resistivity_times_mean_free_path_along_best_axis_1e-16_ohm_m2": 13.5, "resistivity_times_mean_free_path_along_worst_axis_1e-16_ohm_m2": 51.9}, "ground_state": {"method": "r²SCAN", "program": "dft", "energy_above_hull_meV_per_atom": 103, "magnetic_order": "antiferromagnetic"}, "notes_on_the_results": {"notes": ["The plasma frequency is 4.02 eV in the ab plane and 1.83 along c, with a root mean square of 3.45. On their own k-mesh, these sums have 0.52 states per eV and atom at the Fermi level.", "The resistivity times λ is 13.5 × 10⁻¹⁶ Ω m² in the ab plane and 51.9 along c, with a harmonic mean of 18.0.", "The remaining notes are on the crystal's structure and ground state.", "In its magnetic order, a distortion shifts atoms by up to 0.03 Å, which is averaged out in the structure that is given."]}, "run_times": {"this_property": ["r²SCAN single point with band energies, 28 runs (20 atoms, 256 k-points, spin-polarised): from 70 s (bands at 45 k-points) to 10 min (bands at 363 k-points) on 16 vCPUs, summing to 2.0 h.", "BoltzTraP2, band interpolation and Boltzmann transport, 5 runs (20 atoms, 22 bands): from 6 s (45 irreducible k-points) to 26 s (1,793 irreducible k-points) on 4 vCPUs, summing to 51 s.", "BoltzTraP2, band interpolation and Boltzmann transport (20 atoms, 22 bands, 4,720 irreducible k-points): 83 s on 32 vCPUs (Intel Xeon).", "Together these used 32 vCPU-hours."]}}